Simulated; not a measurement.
{"formula": "C9H7FO", "space_group": "P-1", "property": "electric field gradients and quadrupole couplings", "method": {"name": "r²SCAN+rVV10", "program": "dft", "known_error": "In our tests on 74 crystals, 83 quadrupole couplings of various elements lay typically 10% from the measured ones, and within 25% four times in five, though small ones can be far off."}, "notes": ["The gradients are for atoms at rest. Vzz is the tensor's principal value of largest size. A coupling is the size of eQVzz/h, for the isotope's tabulated quadrupole moment Q (Stone, IAEA, INDC(NDS)-0833, 2021). A site's number counts its element's sites in the structure's order.", "Our tests had no ²H. Where water or a CH₃, NH₃ or NH₄ group turns, a measured coupling is an average, and can be far smaller.", "The remaining notes are on the crystal's structure and ground state.", "In a crystal of molecules, the gap in r²SCAN+rVV10 was typically 35 to 45% narrower than by G₀W₀ in our tests."], "caution": "Some of these results are doubtful; see the notes after them.", "values": {"sites": {"C1": {"Vzz_1e21_V_per_m2": 0.93, "asymmetry": 0.96}, "C2": {"Vzz_1e21_V_per_m2": -4.63, "asymmetry": 0.65}, "C3": {"Vzz_1e21_V_per_m2": 3.65, "asymmetry": 0.21}, "C4": {"Vzz_1e21_V_per_m2": 2.17, "asymmetry": 0.29}, "C5": {"Vzz_1e21_V_per_m2": 2.04, "asymmetry": 0.24}, "C6": {"Vzz_1e21_V_per_m2": 1.04, "asymmetry": 0.79}, "C7": {"Vzz_1e21_V_per_m2": 0.63, "asymmetry": 0.8}, "C8": {"Vzz_1e21_V_per_m2": 2.29, "asymmetry": 0.34}, "C9": {"Vzz_1e21_V_per_m2": 2.2, "asymmetry": 0.26}, "C10": {"Vzz_1e21_V_per_m2": -4.7, "asymmetry": 0.7}, "C11": {"Vzz_1e21_V_per_m2": 3.81, "asymmetry": 0.16}, "C12": {"Vzz_1e21_V_per_m2": 3.38, "asymmetry": 0.02}, "C13": {"Vzz_1e21_V_per_m2": 4.95, "asymmetry": 0.12}, "C14": {"Vzz_1e21_V_per_m2": 0.56, "asymmetry": 0.4}, "C15": {"Vzz_1e21_V_per_m2": 2.2, "asymmetry": 0.25}, "C16": {"Vzz_1e21_V_per_m2": 2.31, "asymmetry": 0.37}, "C17": {"Vzz_1e21_V_per_m2": 3.26, "asymmetry": 0.06}, "C18": {"Vzz_1e21_V_per_m2": 4.94, "asymmetry": 0.08}, "H1": {"Vzz_1e21_V_per_m2": 2.89, "asymmetry": 0.07, "isotope": "2H", "quadrupole_coupling_size_MHz": 0.2, "highest_NQR_line_MHz": 0.153}, "H2": {"Vzz_1e21_V_per_m2": 2.79, "asymmetry": 0.02, "isotope": "2H", "quadrupole_coupling_size_MHz": 0.193, "highest_NQR_line_MHz": 0.146}, "H3": {"Vzz_1e21_V_per_m2": 2.72, "asymmetry": 0.01, "isotope": "2H", "quadrupole_coupling_size_MHz": 0.188, "highest_NQR_line_MHz": 0.141}, "H4": {"Vzz_1e21_V_per_m2": 2.77, "asymmetry": 0.03, "isotope": "2H", "quadrupole_coupling_size_MHz": 0.191, "highest_NQR_line_MHz": 0.145}, "H5": {"Vzz_1e21_V_per_m2": 2.65, "asymmetry": 0.03, "isotope": "2H", "quadrupole_coupling_size_MHz": 0.183, "highest_NQR_line_MHz": 0.138}, "H6": {"Vzz_1e21_V_per_m2": 2.77, "asymmetry": 0.03, "isotope": "2H", "quadrupole_coupling_size_MHz": 0.191, "highest_NQR_line_MHz": 0.145}, "H7": {"Vzz_1e21_V_per_m2": 2.8, "asymmetry": 0.07, "isotope": "2H", "quadrupole_coupling_size_MHz": 0.193, "highest_NQR_line_MHz": 0.148}, "H8": {"Vzz_1e21_V_per_m2": 2.88, "asymmetry": 0.06, "isotope": "2H", "quadrupole_coupling_size_MHz": 0.199, "highest_NQR_line_MHz": 0.152}, "H9": {"Vzz_1e21_V_per_m2": 2.64, "asymmetry": 0.03, "isotope": "2H", "quadrupole_coupling_size_MHz": 0.182, "highest_NQR_line_MHz": 0.138}, "H10": {"Vzz_1e21_V_per_m2": 2.77, "asymmetry": 0.03, "isotope": "2H", "quadrupole_coupling_size_MHz": 0.191, "highest_NQR_line_MHz": 0.145}, "H11": {"Vzz_1e21_V_per_m2": 2.87, "asymmetry": 0.04, "isotope": "2H", "quadrupole_coupling_size_MHz": 0.198, "highest_NQR_line_MHz": 0.151}, "H12": {"Vzz_1e21_V_per_m2": 2.78, "asymmetry": 0.03, "isotope": "2H", "quadrupole_coupling_size_MHz": 0.192, "highest_NQR_line_MHz": 0.146}, "H13": {"Vzz_1e21_V_per_m2": 2.87, "asymmetry": 0.03, "isotope": "2H", "quadrupole_coupling_size_MHz": 0.198, "highest_NQR_line_MHz": 0.15}, "H14": {"Vzz_1e21_V_per_m2": 2.72, "asymmetry": 0.08, "isotope": "2H", "quadrupole_coupling_size_MHz": 0.188, "highest_NQR_line_MHz": 0.145}, "O1": {"Vzz_1e21_V_per_m2": -16.6, "asymmetry": 0.19, "Vzz_axis": "at 90° to its shortest bond (to C)", "isotope": "17O", "quadrupole_coupling_size_MHz": 10.3, "highest_NQR_line_MHz": 3.06}, "O2": {"Vzz_1e21_V_per_m2": -16.4, "asymmetry": 0.14, "Vzz_axis": "at 90° to its shortest bond (to C)", "isotope": "17O", "quadrupole_coupling_size_MHz": 10.1, "highest_NQR_line_MHz": 3.03}, "F1": {"Vzz_1e21_V_per_m2": 27.1, "asymmetry": 0.23}, "F2": {"Vzz_1e21_V_per_m2": 26.8, "asymmetry": 0.21}}}, "structure": {"cell": {"a": 6.449, "b": 9.21, "c": 12.057, "alpha": 98.82, "beta": 93.98, "gamma": 107.58}, "sites": [["C", "2i", 0.0034, 0.1874, 0.4392], ["C", "2i", 0.0151, 0.4882, 0.7189], ["C", "2i", 0.0484, 0.6868, 0.6121], ["C", "2i", 0.0659, 0.3997, 0.3138], ["C", "2i", 0.1361, 0.9457, 0.8855], ["C", "2i", 0.1606, 0.7173, 0.9829], ["C", "2i", 0.1796, 0.8638, 0.4862], ["C", "2i", 0.2042, 0.4608, 0.685], ["C", "2i", 0.2358, 0.6592, 0.5749], ["C", "2i", 0.2418, 0.0483, 0.8195], ["C", "2i", 0.2377, 0.8407, 0.9132], ["C", "2i", 0.3164, 0.5481, 0.6116], ["C", "2i", 0.3204, 0.7589, 0.494], ["C", "2i", 0.3379, 0.6375, 0.9831], ["C", "2i", 0.4355, 0.8408, 0.8731], ["C", "2i", 0.4385, 0.051, 0.7774], ["C", "2i", 0.4641, 0.0562, 0.1956], ["C", "2i", 0.493, 0.2817, 0.0879], ["H", "2i", -0.0214, 0.9456, 0.9111], ["H", "2i", 0.0057, 0.0924, 0.3732], ["H", "2i", -0.0012, 0.6385, 0.9462], ["H", "2i", 0.1181, 0.8538, 0.3976], ["H", "2i", 0.1664, 0.2306, 0.4876], ["H", "2i", 0.1416, 0.7683, 0.068], ["H", "2i", 0.2092, 0.3814, 0.28], ["H", "2i", 0.2584, 0.3719, 0.7152], ["H", "2i", 0.2839, 0.984, 0.5155], ["H", "2i", 0.2749, 0.5137, 0.9473], ["H", "2i", 0.3128, 0.061, 0.2279], ["H", "2i", 0.4176, 0.6453, 0.0678], ["H", "2i", 0.4629, 0.5285, 0.5829], ["H", "2i", 0.5064, 0.1331, 0.7234], ["O", "2i", 0.3279, 0.3139, 0.1088], ["O", "2i", 0.4752, 0.7581, 0.441], ["F", "2i", 0.0957, 0.6007, 0.2119], ["F", "2i", 0.1446, 0.1513, 0.7917]], "relaxed_in": "r²SCAN+rVV10", "starting_structure": "a measured one from the Crystallography Open Database"}, "ground_state": {"method": "r²SCAN+rVV10", "program": "dft", "energy_above_hull_meV_per_atom": 209, "magnetic_order": "none"}, "notes_on_the_results": {"notes": ["By Löwdin's projections, O1's p orbital along the axis of Vzz holds 1.85 electrons, and the two across it 1.45 each on average; O2's p orbital along the axis of Vzz holds 1.84 electrons, and the two across it 1.46 each on average. These counts move charge from anions to cations, so they compare only between sites with like neighbours, and to about 0.03 electron. In our tests such counts followed large changes of a gradient, but not always those of about 10%.", "Where the asymmetry is near 1, Vzz's sign and axis say little.", "The remaining notes are on the crystal's structure and ground state.", "Its volume ends 9% smaller than in the measured structure from which it began. The calculation leaves out thermal and zero-point expansion."]}, "run_times": {"this_property": ["r²SCAN+rVV10 single point with electric field gradients (72 atoms, 72 k-points): 33 s on 16 vCPUs (Intel Xeon).", "r²SCAN+rVV10 single point (72 atoms, 72 k-points): 60 s on 16 vCPUs (Intel Xeon).", "Together these used 25 vCPU-minutes."]}}